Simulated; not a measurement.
{"property": "binding of a point defect to a dislocation", "host": "C", "host_structure": "diamond-cubic", "dislocation": "perfect 60° dislocation", "burgers_vector": "1/2⟨110⟩, 2.52 Å long", "line": "⟨110⟩", "glide_plane": "{111}", "form": "glide set, with a 5/7 ring and its core atoms paired along the line (rings as seen along the line)", "defect": "interstitial Li", "series": ["Interstitials at the perfect 60° dislocation (glide set) in diamond, by defect", "Interstitial Li at the dislocations of diamond, by dislocation", "Interstitial Li at the perfect 60° dislocation (glide set) in diamond-cubic elements, by host"], "definition": "The defect's energy in the perfect crystal less that at its best place found at the core, each over the same cell without it, so that a positive value means attraction. The defect is defined by the atoms added and removed, and may take any shape. The main value has the Fermi level at the middle of each method's own gap, and on each side the charge that HSE06 makes stable there, among those found. The cores' own bands keep their filling.", "cell": "A periodic cell of 576 atoms, 10.1 Å long along the line, has two straight dislocations of opposite sign. Each lies 12 Å from the nearest other, and the cell was strained to cancel its mean stress, except along the line. They were begun undissociated, and the cell is too small for widely split partials. One dislocation takes the defect.", "method": "Plane-wave PAW DFT in our DFT code, at 0 K, with no vibrations or spin–orbit coupling. Every run has a cutoff of 330 eV (the middle of its fade, and below the program's default for many elements) and Gaussian smearing of 0.01 eV. r²SCAN relaxed the structures, at its own lattice. The values in HSE06 and a dielectric-dependent r²SCAN hybrid (17.3% exact exchange, which is 1/ε∞ in r²SCAN) are single points on those. Each supercell's energy follows our DFT code's search for lower electronic states, magnetic ones included. The reference is a perfect supercell of 576 atoms with the same length along the line. Forces are under 0.02 eV/Å, at the k-point (¼, ¼, ¼). Charged cells have Kumagai and Oba's correction, with r²SCAN's static permittivity (a mean of 5.8), and the two cells are aligned by the potential at the atoms farthest from the cores. A charge counts only where our own test finds its carriers bound to the defect, and not spread through the cell or along a core. A carrier that only a hybrid's own relaxation would trap is missed.", "search": "At the core the learned potential PET-MAD made 96 relaxations, from unlike hollows and other places and from random leaps. At each charge of the main search another learned potential relaxed 76 starts. In 160 more in all, the interstitial had changed places with a near atom. DFT relaxed 10 structures: the lowest of those, and at other charges its own lowest. The perfect crystal was searched likewise, with 2 in DFT.", "known_errors": "This kind of calculation missed its small check against measurements. In Si, r²SCAN binds neutral O 44% and neutral B 90% more strongly than measured, and neutral Au 53% more weakly, though measurements average over sites. A weaker check of sites, mostly against images of nitride alloys, passed with 9 of 10: in eight cases in GaN, AlN and diamond (four from one experiment) r²SCAN puts the solute on the observed side of the core, as its size alone would, and in GaN it picks the dislocation that gathers more Al, but not the one that gathers more Mg. Binding energies in other hosts, and the charge levels, are unchecked. In 15 repeats, a cell with 1.8 times the atoms changed r²SCAN's binding by 0.025 eV (3%) on average, and by up to 0.08 eV (20%) for a charged dopant in GaAs. In 5, a longer line changed it by 0.016 eV (1%) on average. In 29 random cases, two searches from different seeds, one twice as wide and neither with exchanges of atoms, gave main values within 0.05 eV in 25. For a vacancy and an interstitial in SiC they differed by 0.6 and 0.7 eV (19 and 66%). In 6 cases the energy at some charge differed by over 0.1 eV, so the other charges and the levels are less sure. On 67 bindings in 14 semiconductors, r²SCAN in VASP differed by 0.024 eV (2%) on average, and at most by 0.18 eV (43%), for Cu in InP. That leaves out five in which VASP ended in another spin state, and those in which it gave no value. In 58 tests of r²SCAN, PBEsol and RPBE on small cells, these settings gave forces within 0.5% of those at 600 eV with the default cores.", "charge": {"at_the_core": 0, "in_the_perfect_crystal": 1}, "binding_energy_eV": {"r²SCAN": 3.82, "HSE06": 3.6, "dielectric-dependent r²SCAN hybrid": 3.81}, "agreement": "All find attraction. They span 0.22 eV, or 6% of their mean size.", "by_charge": {"+1": {"r²SCAN at the core": "12 C at 1.87–2.32 Å, 0.0 μB", "r²SCAN in the perfect crystal": "10 C at 1.63–1.84 Å, 0.0 μB", "binding_eV": {"r²SCAN": 3.53, "HSE06": 3.48}}, "0": {"r²SCAN at the core": "10 C at 1.82–2.16 Å, 1.0 μB", "r²SCAN in the perfect crystal": "leaves electrons in a band"}, "−1": {"r²SCAN at the core": "11 C at 1.84–2.27 Å, 2.0 μB", "r²SCAN in the perfect crystal": "not calculated"}, "−2": {"r²SCAN at the core": "11 C at 1.84–2.27 Å, 1.0 μB, but not stable while the clean core is neutral, so the core itself may hold these carriers", "r²SCAN in the perfect crystal": "not calculated"}}, "charge_levels": {"about": "Transitions between the charges that count, in eV above the perfect crystal's valence edge, so with no shallow, hydrogen-like ones. HSE06 has only the charges that r²SCAN makes stable, or nearly so, in or near its gap, at the core or in the crystal. The core's are given only within the window in which the clean core stays neutral, as judged by the clean array's bands and by opening a bond to trap two carriers. Here it's narrowed by a deeper trap, which separate runs found by relaxing a guest's charged form without the guest.", "r²SCAN": {"crystal's_gap": 4.38, "in_the_perfect_crystal": "none found", "window": [0.06, 3.38], "at_the_core": {"+1/0": 1.9, "0/−1": 2.63}, "binding_eV_with_the_Fermi_level_at_the_window's_ends": [3.53, 5.76]}, "HSE06": {"crystal's_gap": 5.29, "in_the_perfect_crystal": "none found", "window": [0.05, 4.2], "at_the_core": {"+1/0": 2.52, "0/−1": 3.25}, "binding_eV_with_the_Fermi_level_at_the_window's_ends": [3.48, 6.1]}}, "by_place": {"about": "r²SCAN's binding at each unlike place that it relaxed, with the charge +1 there and in the perfect crystal.", "columns": ["x from the core's middle (Å)", "y", "the clean site's volume (% over the crystal's)", "nearest atoms", "binding (eV)"], "rows": [[-0.4, 0.1, 9.8, "12 C at 1.87–2.32 Å", 3.53], [0.2, -0.5, 14.2, "10 C at 1.77–2.14 Å", 2.98]]}, "structures_in_r²SCAN": {"about": "Of the main states. Atoms are given in Å from the guest, with z along the line, and at the core y normal to {111}. The crystal's nearest neighbours are 1.54 Å apart. An interstitial's clean site is the six nearest atoms of the clean cell. A Löwdin charge depends on its basis, and suits only a comparison of the two places.", "clean_core": {"period_ang": 5.03, "in_5.03_ang_of_line": {"rings_of_3_4_5_or_7_atoms": {"5": 5, "7": 6}, "atoms_without_their_four_usual_neighbours": {}}, "shortest_and_longest_bonds_ang": {"C–C": [1.45, 1.84]}, "least_and_greatest_bond_angle_deg": [93, 139]}, "at_the_core": {"ang_from_the_core's_middle": 0.2, "side": "level with its middle", "clean_site's_Voronoi_volume_percent_over_the_crystal's": 12.7, "electron's_potential_energy_at_the_clean_site_over_the_far_atoms'_eV": -0.29, "nearest_atoms": "10 C at 1.82–2.16 Å", "host_atoms_that_moved_over_0.3_bonds": 0, "Lowdin_charge_e": 0.81, "moment_added_to_the_cell_muB": 1.0, "guest's_Hirshfeld_moment_muB": 0.02, "atoms": ["Li 0.00 0.00 0.00", "C -0.60 -1.71 0.03", "C 1.19 1.11 -1.00", "C 1.85 0.47 0.32", "C -1.50 0.40 1.22", "C 1.67 -1.02 0.29", "C -0.24 1.17 1.63", "C -1.55 0.45 -1.39", "C -1.27 -1.16 -1.26", "C -1.26 -1.16 1.27", "C -0.34 1.23 -1.74", "C 1.26 1.07 1.60", "C -2.29 0.93 -0.14"]}, "in_the_perfect_crystal": {"nearest_atoms": "10 C at 1.63–1.84 Å", "host_atoms_that_moved_over_0.3_bonds": 0, "Lowdin_charge_e": 0.83, "moment_added_to_the_cell_muB": 0.0, "charge_correction_eV": 0.21, "atoms": ["Li 0.00 0.00 0.00", "C -0.77 0.54 1.33", "C -0.77 0.54 -1.33", "C 1.53 0.54 0.00", "C 0.00 -1.63 0.00", "C 0.75 1.06 1.30", "C 1.50 -1.06 0.00", "C -0.75 -1.06 1.30", "C 0.75 1.06 -1.30", "C -0.75 -1.06 -1.30", "C -1.50 1.06 0.00"]}}, "run_times": ["r²SCAN relaxation of the host alone in the dipole's cell, with a search for lower electronic states, in our DFT code (576 atoms): 324 s on 8 vCPUs (AMD EPYC).", "a search of a defect's sites and shapes, with the learned potential PET-MAD, 2 runs (576 atoms): 416 to 1,584 s each on 16 vCPUs (AMD EPYC, Intel Xeon).", "r²SCAN relaxation of the defect in the dipole's cell, with a search for lower electronic states, in our DFT code, 10 runs (577 atoms): 15 to 88 s each on one H100.", "relaxations with a learned potential, and not DFT, 15 runs (577 atoms): 7 to 27 s each on one shared H100.", "HSE06 single point of the defect in the dipole's cell, with a search for lower electronic states, in our DFT code, 4 runs (577 atoms): 23 to 54 s each on one H100.", "HSE06 single point of the host alone in the dipole's cell, with a search for lower electronic states, in our DFT code (576 atoms): 25 s on one H200.", "r²SCAN relaxation of carriers that the clean core traps, in the dipole's cell, with a search for lower electronic states, in our DFT code, 2 runs (576 atoms): 323 to 1,879 s each on 8 vCPUs (AMD EPYC).", "dielectric-dependent r²SCAN hybrid single point of the defect in the dipole's cell, with a search for lower electronic states, in our DFT code (577 atoms): 26 s on one H100.", "dielectric-dependent r²SCAN hybrid single point of the host alone in the dipole's cell, with a search for lower electronic states, in our DFT code (576 atoms): 32 s on one H200.", "r²SCAN relaxation of the host alone in the perfect supercell, with a search for lower electronic states, in our DFT code (576 atoms): 261 s on 8 vCPUs (AMD EPYC).", "r²SCAN relaxation of the defect in the perfect supercell, with a search for lower electronic states, in our DFT code, 2 runs (577 atoms): 13 to 21 s each on one H100.", "HSE06 single point of the defect in the perfect supercell, with a search for lower electronic states, in our DFT code (577 atoms): 23 s on one H100.", "HSE06 single point of the host alone in the perfect supercell, with a search for lower electronic states, in our DFT code (576 atoms): 25 s on one H200.", "dielectric-dependent r²SCAN hybrid single point of the defect in the perfect supercell, with a search for lower electronic states, in our DFT code (577 atoms): 28 s on one H100.", "dielectric-dependent r²SCAN hybrid single point of the host alone in the perfect supercell, with a search for lower electronic states, in our DFT code (576 atoms): 42 s on one H200."]}